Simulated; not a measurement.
{"material": "amorphous Ge₂₂Sb₉Te₄₅Se₂₄", "nominal_atomic_percent": {"Ge": 22.0, "Sb": 9.0, "Se": 24.0, "Te": 45.0}, "how_its_cells_were_made": "A learned potential (a NEP) cooled 6 melts of about 99 atoms (starting temperature 1200 K) at 0.7 K/ps, under 0.3 GPa, and another, PET-MAD, annealed them. VASP, in r²SCAN+rVV10 without spin, then relaxed each glass's atoms and volume at 0 K. The melts were cooled under a load, which was chosen to bring six trial glasses near their measured densities. So fast a quench leaves more disorder than a real glass has, and the composition may really crystallise or unmix.", "cell": "Number 6 of 6. One cell's values scatter about the glass's.", "atoms_in_the_cell": {"Ge": 22, "Sb": 10, "Se": 24, "Te": 45}, "structure": {"method": "A learned potential's quench, last relaxed in r²SCAN+rVV10 by our DFT code.", "cubic_cell_side_angstrom": 15.069, "positions_angstrom": {"Ge": [[9.03, 4.05, 7.45], [11.93, 3.53, 13.43], [0.13, 12.29, 11.61], [7.08, 11.28, 7.64], [8.86, 3.0, 13.05], [13.85, 1.35, 8.93], [2.59, 9.49, 9.53], [10.78, 4.64, 4.22], [7.87, 3.64, 1.91], [2.46, 14.37, 2.19], [4.87, 12.97, 3.97], [2.18, 7.36, 3.14], [7.71, 3.68, 10.88], [1.82, 5.99, 8.74], [6.54, 2.28, 9.19], [5.17, 5.51, 2.05], [12.96, 13.23, 9.17], [2.39, 0.52, 12.68], [1.26, 10.62, 3.68], [9.07, 10.16, 14.26], [4.11, 3.54, 11.36], [15.06, 1.51, 0.09]], "Sb": [[8.12, 13.63, 1.11], [11.35, 10.15, 8.3], [14.38, 6.24, 5.32], [0.89, 1.67, 5.87], [4.24, 12.66, 11.1], [13.02, 12.72, 3.28], [11.53, 0.42, 1.04], [8.07, 8.69, 9.93], [9.87, 8.55, 2.78], [1.62, 8.63, 0.78]], "Se": [[7.32, 11.22, 10.02], [0.91, 5.35, 3.47], [2.45, 14.46, 10.57], [1.06, 1.71, 8.5], [14.82, 10.0, 1.96], [1.62, 8.69, 5.07], [0.59, 2.06, 12.89], [4.93, 14.58, 2.1], [10.62, 12.99, 1.11], [4.51, 7.16, 3.61], [14.48, 11.44, 9.32], [4.33, 1.87, 13.07], [5.96, 5.02, 11.84], [10.32, 2.04, 7.17], [0.74, 8.12, 8.98], [0.2, 4.88, 7.4], [10.02, 4.91, 13.89], [9.73, 2.77, 3.15], [4.21, 2.45, 9.28], [9.14, 5.15, 9.6], [6.81, 3.37, 7.09], [9.52, 5.79, 5.9], [10.76, 1.53, 12.76], [10.69, 12.47, 9.2]], "Te": [[4.92, 13.23, 13.79], [7.32, 10.9, 0.96], [4.18, 6.27, 7.75], [3.59, 6.94, 13.37], [3.45, 11.17, 2.4], [2.37, 10.59, 11.93], [13.02, 14.77, 7.07], [4.6, 7.9, 9.92], [12.26, 3.47, 9.31], [1.82, 4.82, 11.13], [11.19, 9.29, 0.38], [11.11, 11.89, 5.2], [13.86, 14.23, 15.04], [13.04, 3.69, 5.07], [1.74, 1.96, 1.9], [13.56, 14.93, 11.06], [13.35, 4.62, 11.55], [7.55, 6.1, 1.11], [13.6, 10.77, 13.26], [14.72, 6.84, 14.87], [8.87, 9.44, 6.97], [2.57, 14.42, 5.42], [0.05, 12.35, 5.2], [13.23, 3.33, 0.63], [7.96, 13.83, 13.22], [3.28, 4.99, 0.35], [14.55, 8.29, 12.54], [2.94, 11.44, 7.79], [7.48, 14.94, 9.46], [3.23, 3.21, 5.51], [5.67, 3.24, 3.23], [7.86, 8.13, 12.94], [7.46, 12.04, 4.11], [10.77, 8.68, 10.71], [9.82, 11.92, 12.51], [2.14, 13.64, 14.42], [12.67, 0.41, 3.61], [4.96, 10.24, 6.42], [11.54, 6.32, 2.43], [9.96, 1.26, 9.61], [5.39, 8.81, 14.2], [7.62, 13.55, 6.46], [4.84, 0.92, 5.98], [11.92, 9.34, 4.56], [7.38, 2.04, 14.97]]}}, "density": {"method": "The volume that VASP's r²SCAN+rVV10 gave after the learned potential's quench.", "known_error": "It was about 4% under the measured density in 32 chalcogenide glasses and films.", "g_per_cm3": 5.07}, "thermal_conductivity": {"method": "Calculated by the harmonic theory of Allen and Feldman, in r²SCAN+rVV10 without spin, by our plane-wave PAW DFT code. That relaxed the cell's atoms again at its volume, to 0.003 eV/Å, and found its force constants by perturbation theory, at 300 eV and Γ. They were interpolated to 4×4×4 wavevectors, with the long-ranged forces of the Born charges. A mode's diffusivity sums its couplings to the others by the heat flux, and we gave that sum's delta function a Gaussian's standard deviation of 0.31 meV, which is four spacings of the lower half of the modes. The modes have Bose–Einstein statistics, and the structure is frozen at every temperature. Anharmonicity, the long free paths of sound waves, any electrons' heat and a film's interfaces are left out.", "known_error": "It usually reads low, and it failed its check on changes. For about 35 chalcogenide glasses and films at room temperature, it gave a median of about 0.75 of the measured value, and 0.6 to 1.15 for eight in ten. Most bulk selenides read about 0.7, as did Ge₂Sb₂Te₅, the best-measured film, while one laboratory's films and two Te-rich glasses mostly read high. It followed the changes among bulk Ge–Ga–Se glasses, but among like tellurides it did worse than assuming none. Other temperatures are unchecked, and many such glasses soften or crystallise below 600 K.", "at_300_k_w_per_m_k": 0.135, "along_x_y_and_z_at_300_k_w_per_m_k": [0.155, 0.115, 0.136], "by_temperature_w_per_m_k": {"100 K": 0.127, "150 K": 0.132, "200 K": 0.134, "250 K": 0.135, "300 K": 0.135, "400 K": 0.136, "500 K": 0.136, "600 K": 0.136}}, "dielectric_response": {"method": "Perturbation theory in r²SCAN+rVV10 by our DFT code, on one shifted k-point, with the ions' part from the harmonic modes at Γ. One soft mode can dominate that part in a cell.", "known_error": "These weren't checked against measurements, and defect levels in a quenched cell's gap can inflate them. In 99 chalcogenide cells the electronic constant was a median 6% above that of a method in VASP, and the static one 9%. In this cell, the program warned that the k-points may be too few for this response.", "electronic_dielectric_constant": 12.2, "static_dielectric_constant": 18.2, "mean_born_charges_e": {"Ge": 2.31, "Sb": 2.56, "Se": -1.71, "Te": -0.79}}, "run_times": ["r²SCAN+rVV10 relaxation, perturbation theory with a field and Allen–Feldman sums in our DFT code (101 atoms): 3,007 s on 16 vCPUs (AMD EPYC)."]}